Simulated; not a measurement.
{"formula": "CoInTaS3", "space_group": "P2_1/m", "property": "magnetic moments under pressure", "method": {"name": "r²SCAN, from cells of slightly less and more volume with the shape and atoms relaxed, at 0 K", "program": "dft", "known_error": "In our tests of r²SCAN on three strongly magnetic metals, the net moment's fall with pressure was within 12% of the measured one in two of them, but three times too small in YFe₂, and in 29 crystals whose d ln m/d ln V was 1 or more, another meta-GGA found no magnetic order in half, and typically differed by a factor of two in the rest."}, "notes": ["The values leave out spin–orbit coupling.", "The remaining notes are on the crystal's structure and ground state.", "Without a U, r²SCAN can turn an insulating sulfide or selenide with moments into a metal, as r²SCAN did GaV₄S₈ in our tests, though most such metals had no gap in HSE06 either.", "r²SCAN can give a metal moments that are too large, or that the real one lacks, and can choose the wrong order.", "r²SCAN puts the magnetic metals Cr, Fe and Co too low in energy beside many of their compounds, so this crystal's energy above the hull may be too high."], "caution": "The crystal's structure or ground state is in some doubt; see the notes after the results.", "values": {"log_moment_slope_with_log_volume": 0.56, "hydrostatic_bulk_modulus_GPa": 31.4}, "structure": {"cell": {"a": 7.926, "b": 3.448, "c": 9.951, "beta": 116.52}, "sites": [["Co", "2e", 0.0793, 0.25, 0.1065], ["In", "2e", 0.322, 0.25, 0.7952], ["Ta", "2e", 0.712, 0.25, 0.6767], ["S", "2e", 0.0742, 0.25, 0.3306], ["S", "2e", 0.552, 0.25, 0.3849], ["S", "2e", 0.764, 0.25, 0.9326]], "relaxed_in": "r²SCAN", "starting_structure": "a calculated one from the Alexandria database"}, "ground_state": {"method": "r²SCAN", "program": "dft", "energy_above_hull_meV_per_atom": 104, "magnetic_order": "ferromagnetic", "kind_of_order_is_decided_in_this_method": false}, "notes_on_the_results": {"notes": ["With 2% less and more volume (steps of 0.02 in ln V), and the shape and atoms relaxed, in the same magnetic order, the pressure changes by +0.71 and −0.54 GPa, which is a bulk modulus of 31.4 GPa. Each 1% of volume changes a by 0.59%, b by 0.13% and c by 0.58%, and the angles too.", "The integral of the spin density's size, which is 0.33 μB per atom, changes by −1.18% when squeezed and by +1.05% when stretched, so d ln m/d ln V is 0.56. The net moment changes by 0.000 and −0.003 μB per formula unit.", "The remaining notes are on the crystal's structure and ground state.", "The crystal's relaxation moved far from the starting structure.", "The magnetic order is undecided, since the lowest states are too close to rank with confidence."]}, "run_times": {"this_property": ["r²SCAN relaxation in a fixed cell, 7 runs (12 atoms, 360 k-points, spin-polarised): from 29 s (4 steps) to 84 s (6 steps) on 16 vCPUs, summing to 7.0 min."]}}